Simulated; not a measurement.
{"formula": "Bi2GeO5", "space_group": "Cm", "property": "second-order optical susceptibility", "method": {"name": "r²SCAN perturbation theory to third order, for the electrons at low frequency with the ions held", "program": "The DFT code, with our own scripts for the figures over directions", "known_error": "In our tests on 17 crystals with gaps over 1.5 eV in r²SCAN, a main entry was typically 15% from the one measured with infrared light and at worst 3 times it, in NaNO₂, and small entries were far rougher."}, "notes": ["The response has local fields but no excitons, and keeps r²SCAN's own gap, which is about 2.4 eV on its k-mesh, though a mesh can miss the band edges.", "d is half of χ⁽²⁾, in Voigt's notation with x along a, y along b and z normal to both. Symmetry, and Kleinman's at low frequency, gives the entries that aren't listed, and all change sign in the inverted crystal.", "A powder's d is Kurtz and Perry's root mean square over orientations, which ignores phase matching. The largest d is a size, without its sign.", "Miller's ratio is the powder's d over the cube of the mean linear susceptibility.", "Where a cation has a lone pair, as Pb, Bi and Sn can, r²SCAN can greatly overstate the polar distortion, as it did in PbTiO₃ and Sn₂P₂S₆.", "The tests that give the known error had no compound of Bi.", "The values leave out spin–orbit coupling.", "The remaining notes are on the crystal's structure and ground state.", "With spin–orbit coupling a gap in r²SCAN is usually too narrow, so it needn't be nearer the real one than the gap without."], "structure": {"cell": {"a": 7.539, "b": 8.147, "c": 5.646, "beta": 131.39}, "sites": [["Bi", "4b", 0, 0.229, 0], ["Ge", "2a", 0.0919, 0, 0.614], ["O", "2a", 0.4076, 0, 0.8607], ["O", "2a", 0.9104, 0, 0.7181], ["O", "2a", 0.9328, 0, 0.2095], ["O", "4b", 0.1249, 0.233, 0.7007]], "relaxed_in": "r²SCAN", "starting_structure": "a calculated one from the Alexandria database"}, "values": {"powder_d_pm_per_V": 4.37, "largest_d_with_pump_and_harmonic_polarised_alike_pm_per_V": 7.99, "light_polarised_for_that_d": "at θ = 7° from z and φ = 180° from x", "d_pm_per_V": {"d33": 7.7, "d11": 6.98, "d31": -2.54, "d13": -1.61, "d32": -1.14, "d12": -0.46}, "refractive_indices_for_light_polarised": {"at θ = 14° from z and φ = 0° from x": 1.948, "at θ = 76° from z and φ = 180° from x": 2.185, "along b": 2.235}, "miller_ratio_pm_per_V": 0.1}, "ground_state": {"method": "r²SCAN", "program": "dft", "energy_above_hull_meV_per_atom": 117, "magnetic_order": "none"}, "notes_on_the_results": {"notes": ["The remaining notes are on the crystal's structure and ground state.", "Another structure of this formula, one from the Materials Project in space group Cmc2_1, lies 109 meV per atom below the crystal.", "Without spin–orbit coupling, a wide gap in r²SCAN of an oxide of Bi is typically within about 10% of the measured edge of absorption."]}, "run_times": {"this_property": ["r²SCAN DFPT Raman tensors and χ⁽²⁾ with their ground state (8 atoms, 4×4×4 k-mesh, 5×5×5 k-mesh for the density and further k-points of its own for the field's response): 3.0 min on 16 vCPUs (Intel Xeon)."]}}